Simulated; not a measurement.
{"property": "core-level binding energies and their shifts (XPS)", "surface": "bare Ru(0001)", "species": "What this step leaves on the surface.", "step": "Dissociative adsorption, on bare Ru(0001): Ru(dmbd)(CO)₃ dissociates at its bond to CO", "equation": "Ru(dmbd)(CO)₃ → Ru(dmbd)(CO)₂* + CO*", "notation": "A star marks what is bound to the surface. dmbd is 2,3-dimethylbutadiene and CO is carbonyl.", "molecules": ["Ru(dmbd)(CO)₃, tricarbonyl(2,3-dimethylbutadiene)ruthenium"], "structure_from": "r²SCAN+rVV10 in our DFT code relaxed it, after a search with a learned potential. In that functional the step's energy is -4.74 eV, where a negative one is downhill. That doesn't show that the step occurs, and the product may have lower forms.", "series": ["Core levels after a step on several surfaces: Ru(dmbd)(CO)₃ dissociates at its bond to CO, changing the surface"], "slab": "The slab was cut from the bulk crystal, with 4 atomic layers. The lowest 2 are held at the bulk's places. Here its cell has 65 Ru, 9 C, 10 H and 3 O in all, on 1.01 nm², which makes 0.99 of the added species per nm².", "definition": "A binding energy is the energy that takes one electron out of that atom's core shell, with the other electrons relaxed and the nuclei held, as in the main line of an X-ray photoelectron spectrum (XPS). It counts from the Fermi level. For a shift from a gas, the clean face's work function is added. A shift is this line less the other, so that a positive one is a higher binding energy. Its initial-state part is the change in the depth of the shell's Kohn–Sham level without a hole, and its final-state part is the rest, which is negative where the hole is better screened. Satellites, multiplets and vibrations are left out.", "method": "Plane-wave PAW DFT in VASP 6.6.1, in r²SCAN, RPBE and PBEsol, all on that one structure, with a cutoff of 450 eV, real-space projectors, Gaussian smearing of 0.15 eV, a shifted 3×3 mesh, and the Coulomb kernel cut off across the vacuum. The PAW files are Ru, C, H and O. Each energy is the difference of two self-consistent total energies, with and without the hole (ΔSCF). The hole is spherical and has no spin, and the rest of the core is frozen. The runs have no spin. The electron goes to the Fermi level. Our own classical correction, for a charge and its mirror image with the calculated dipole, takes out the repulsion of the hole's periodic images. Charges are Bader's, from critic2, and count the hole's own. They're only a rough guide to a shift, since a hole makes its atom's basin swell, and the border between two atoms of one element moves easily. So a species' gain of Bader electrons overstates what the hole draws from the slab, most of all where its atom is bonded to the surface. A bond here is a distance within about 0.4 Å of the sum of two covalent radii.", "scale": "The calculation gives only differences, so each functional is made to match one measured line of each element, which no shift depends on: Ru 3d5/2 at 280 eV from the Fermi level in ruthenium (as given by the X-Ray Data Booklet); O 1s at 539.9 eV in H2O gas (as given by Ozaki et al., 2016); C 1s at 290.84 eV in CH4 gas (as given by Wang and Chong, 2025).", "known_errors": "Our lab check was on faces of metals, clean and with atoms or small molecules. r²SCAN missed 19 measured shifts of the substrate's own top atoms by 0.07 eV on average, or 20% of their mean size (RPBE by 0.06 eV and PBEsol by 0.06 eV), and by 0.1 at most, and had the right sign in 15 of the 15 of 0.2 eV or more. It missed 34 binding energies by 0.20 eV on average, or 0.05% (RPBE by 0.26 eV and PBEsol by 0.27 eV), and by 0.7 at most. In a change of those from one species or surface to another it missed by 0.29 eV, or 23% of the changes' mean size. That met our own marks. It had no case like this one, with such a species on this sort of substrate, so these values' errors may be larger. A transition metal's own line in a compound is less sure: r²SCAN missed 6 measured shifts of Ti, Cr, Fe and Co between gases by 0.45 eV on average, or 18% (HSE06 by 0.30 eV). On the molecules by which we chose the PAW files, r²SCAN's shifts differed on average from those of all-electron PySCF, whose whole core relaxes, by 0.34 eV for Ru (5%; 3 molecules; 0.07 eV in the final-state part alone), 0.03 eV for O (2%; 8 molecules; 0.05 eV in the final-state part alone) and 0.05 eV for C (1%; 10 molecules; 0.03 eV in the final-state part alone). In tests on Al, Cu or Ru, a line moved by 0.02 eV on average and 0.07 at most with the holes twice as far apart, at the same coverage (6 holes, in PBEsol); by 0.01 eV on average and 0.02 at most with a finer k-mesh (6 holes, in PBEsol); by 0.04 eV on average and 0.14 at most with a cutoff of 600 eV and exact projectors (6 holes, in r²SCAN). At the top of a tall species the holes' distance moved one by 0.11 eV. No thicker slab of a metal was tested. No shift of a surface species from a free molecule was checked against measurements, and such a one also has the error of the face's vacuum level. The lines are for this coverage, and include the field of the species in the other cells. In three PBEsol tests outside metals, a quarter of the coverage moved a line by 0.14 to 0.37 eV, or 14 to 27% of the species' change to the vacuum level. A line also depends on its structure: bonds 0.02 Å shorter moved one molecule's Hf 4f by 0.22 eV.", "not_calculated": "The lines of 1 further sort of atom in or beside the species.", "substrate": {"about": "Its own lines are of a hole in a supercell of 96 atoms of the bulk crystal, at the slab's calculated lattice. The scales' crystals have lattices of their own, so even a pure metal's line can differ a little from the one that sets its scale.", "binding_energy_eV": {"Ru 3d5/2": {"r²SCAN": 279.99, "RPBE": 280.0, "PBEsol": 279.99}}, "clean_face's_work_function_eV": {"r²SCAN": 5.05, "RPBE": 4.87, "PBEsol": 5.17}, "work_function_with_the_species_in_r²SCAN_eV": 4.44}, "lines": [{"line": "Ru 3d5/2", "atom": "Ru1", "which_is": "Ru in C8H10O2Ru, bonded to 6 C, and to 2 Ru of the surface", "atoms_like_it_with_itself": 1, "bond_lengths_ang": {"C": [2.0, 2.01, 2.2, 2.21, 2.27, 2.3], "surface Ru": [2.55, 2.61]}, "height_over_the_clean_face's_outermost_heavy_atom_ang": 2.1, "binding_energy_eV": {"r²SCAN": 280.09, "RPBE": 280.08, "PBEsol": 280.03}, "shifts": [{"from": "the substrate's own line", "eV": {"r²SCAN": 0.1, "RPBE": 0.09, "PBEsol": 0.04}, "initial-state_part_in_r²SCAN_eV": -0.23, "final-state_part_in_r²SCAN_eV": 0.33}, {"from": "free Ru(dmbd)(CO)3's Ru bonded to 7 C", "eV": {"r²SCAN": -2.26, "RPBE": -2.26, "PBEsol": -2.01}, "initial-state_part_in_r²SCAN_eV": 0.32, "final-state_part_in_r²SCAN_eV": -2.58}], "in_r²SCAN": {"bader_charge_without_and_with_the_hole_e": [0.53, 0.16], "species'_gain_of_bader_electrons_with_the_hole": 1.01, "correction_for_the_hole's_images_already_included_eV": 0.0}}, {"line": "O 1s", "atom": "O2", "which_is": "O in C8H10O2Ru, bonded to C, and to Ru of the surface", "atoms_like_it_with_itself": 2, "bond_lengths_ang": {"C": [1.24], "surface Ru": [2.2]}, "height_over_the_clean_face's_outermost_heavy_atom_ang": 2.2, "binding_energy_eV": {"r²SCAN": 530.69, "RPBE": 530.71, "PBEsol": 530.85}, "shifts": [{"from": "free Ru(dmbd)(CO)3's O bonded to C", "eV": {"r²SCAN": -3.43, "RPBE": -3.41, "PBEsol": -3.15}, "initial-state_part_in_r²SCAN_eV": -0.39, "final-state_part_in_r²SCAN_eV": -3.04}], "in_r²SCAN": {"bader_charge_without_and_with_the_hole_e": [-1.13, -0.76], "species'_gain_of_bader_electrons_with_the_hole": 0.86, "range_of_the_like_atoms'_initial-state_shifts_from_this_one_eV": [0.0, 0.1], "correction_for_the_hole's_images_already_included_eV": 0.0}}, {"line": "C 1s", "atom": "C3", "which_is": "C in CO, bonded to O, and to 3 Ru of the surface", "atoms_like_it_with_itself": 1, "bond_lengths_ang": {"O": [1.2], "surface Ru": [2.04, 2.08, 2.17]}, "height_over_the_clean_face's_outermost_heavy_atom_ang": 1.5, "binding_energy_eV": {"r²SCAN": 284.98, "RPBE": 284.95, "PBEsol": 285.15}, "shifts": [{"from": "free Ru(dmbd)(CO)3's C bonded to O and Ru", "eV": {"r²SCAN": -2.98, "RPBE": -2.88, "PBEsol": -2.68}, "initial-state_part_in_r²SCAN_eV": 0.06, "final-state_part_in_r²SCAN_eV": -3.04}], "in_r²SCAN": {"bader_charge_without_and_with_the_hole_e": [0.62, -0.07], "species'_gain_of_bader_electrons_with_the_hole": 1.16, "correction_for_the_hole's_images_already_included_eV": 0.0}}, {"line": "C 1s", "atom": "C4", "which_is": "C in C8H10O2Ru, bonded to O and Ru, and to 3 Ru of the surface", "atoms_like_it_with_itself": 2, "bond_lengths_ang": {"O": [1.24], "Ru": [2.01], "surface Ru": [2.14, 2.18, 2.39]}, "height_over_the_clean_face's_outermost_heavy_atom_ang": 1.7, "binding_energy_eV": {"r²SCAN": 285.18, "RPBE": 285.18, "PBEsol": 285.38}, "shifts": [{"from": "free Ru(dmbd)(CO)3's C bonded to O and Ru", "eV": {"r²SCAN": -2.79, "RPBE": -2.65, "PBEsol": -2.45}, "initial-state_part_in_r²SCAN_eV": 0.41, "final-state_part_in_r²SCAN_eV": -3.2}], "in_r²SCAN": {"bader_charge_without_and_with_the_hole_e": [0.5, -0.19], "species'_gain_of_bader_electrons_with_the_hole": 1.08, "range_of_the_like_atoms'_initial-state_shifts_from_this_one_eV": [0.0, 0.1], "correction_for_the_hole's_images_already_included_eV": 0.0}}, {"line": "O 1s", "atom": "O5", "which_is": "O in CO, bonded to C", "atoms_like_it_with_itself": 1, "bond_lengths_ang": {"C": [1.2]}, "height_over_the_clean_face's_outermost_heavy_atom_ang": 2.6, "binding_energy_eV": {"r²SCAN": 530.29, "RPBE": 530.29, "PBEsol": 530.4}, "shifts": [{"from": "free Ru(dmbd)(CO)3's O bonded to C", "eV": {"r²SCAN": -3.83, "RPBE": -3.83, "PBEsol": -3.6}, "initial-state_part_in_r²SCAN_eV": -0.66, "final-state_part_in_r²SCAN_eV": -3.17}], "in_r²SCAN": {"bader_charge_without_and_with_the_hole_e": [-1.13, -0.75], "species'_gain_of_bader_electrons_with_the_hole": 0.93, "correction_for_the_hole's_images_already_included_eV": 0.0}}, {"line": "C 1s", "atom": "C6", "which_is": "C in C8H10O2Ru, bonded to 2 H, C and Ru", "atoms_like_it_with_itself": 2, "bond_lengths_ang": {"H": [1.08, 1.08], "C": [1.42], "Ru": [2.2]}, "height_over_the_clean_face's_outermost_heavy_atom_ang": 4.2, "doubt": "The hole draws much of an electron from the slab, although it lies over 4 Å above the surface. That state may be weak in a spectrum, whose main line would then lie higher.", "binding_energy_eV": {"r²SCAN": 283.6, "RPBE": 283.66, "PBEsol": 283.71}, "shifts": [{"from": "free Ru(dmbd)(CO)3's C bonded to 2 H, C and Ru", "eV": {"r²SCAN": -1.18, "RPBE": -1.23, "PBEsol": -1.07}, "initial-state_part_in_r²SCAN_eV": 0.8, "final-state_part_in_r²SCAN_eV": -1.98}], "in_r²SCAN": {"bader_charge_without_and_with_the_hole_e": [-0.11, -1.18], "species'_gain_of_bader_electrons_with_the_hole": 0.86, "range_of_the_like_atoms'_initial-state_shifts_from_this_one_eV": [0.0, 0.07], "correction_for_the_hole's_images_already_included_eV": -0.05}}, {"line": "C 1s", "atom": "C7", "which_is": "C in C8H10O2Ru, bonded to 3 C and Ru", "atoms_like_it_with_itself": 2, "bond_lengths_ang": {"C": [1.42, 1.44, 1.5], "Ru": [2.21]}, "height_over_the_clean_face's_outermost_heavy_atom_ang": 4.3, "doubt": "The hole draws much of an electron from the slab, although it lies over 4 Å above the surface. That state may be weak in a spectrum, whose main line would then lie higher.", "binding_energy_eV": {"r²SCAN": 284.59, "RPBE": 284.59, "PBEsol": 284.7}, "shifts": [{"from": "free Ru(dmbd)(CO)3's C bonded to 3 C and Ru", "eV": {"r²SCAN": -1.38, "RPBE": -1.44, "PBEsol": -1.27}, "initial-state_part_in_r²SCAN_eV": 0.54, "final-state_part_in_r²SCAN_eV": -1.92}], "in_r²SCAN": {"bader_charge_without_and_with_the_hole_e": [-0.09, -1.21], "species'_gain_of_bader_electrons_with_the_hole": 0.85, "range_of_the_like_atoms'_initial-state_shifts_from_this_one_eV": [0.0, 0.1], "correction_for_the_hole's_images_already_included_eV": -0.05}}, {"line": "C 1s", "atom": "C8", "which_is": "C in C8H10O2Ru, bonded to 3 H and C", "atoms_like_it_with_itself": 2, "bond_lengths_ang": {"H": [1.09, 1.09, 1.09], "C": [1.5]}, "height_over_the_clean_face's_outermost_heavy_atom_ang": 4.8, "doubt": "The hole draws much of an electron from the slab, although it lies over 4 Å above the surface. That state may be weak in a spectrum, whose main line would then lie higher.", "binding_energy_eV": {"r²SCAN": 284.53, "RPBE": 284.58, "PBEsol": 284.51}, "shifts": [{"from": "free Ru(dmbd)(CO)3's C bonded to 3 H and C", "eV": {"r²SCAN": -1.34, "RPBE": -1.38, "PBEsol": -1.23}, "initial-state_part_in_r²SCAN_eV": 0.16, "final-state_part_in_r²SCAN_eV": -1.5}], "in_r²SCAN": {"bader_charge_without_and_with_the_hole_e": [0.03, -1.14], "species'_gain_of_bader_electrons_with_the_hole": 0.79, "range_of_the_like_atoms'_initial-state_shifts_from_this_one_eV": [0.0, 0.16], "correction_for_the_hole's_images_already_included_eV": -0.19}}, {"line": "Ru 3d5/2", "atom": "Ru9", "which_is": "surface Ru bonded to 9 Ru, and to 2 C and Ru of the species", "atoms_like_it_with_itself": 1, "bond_lengths_ang": {"Ru": "2.58 to 2.82", "species C": [2.18, 2.39], "species Ru": [2.55]}, "height_over_the_clean_face's_outermost_heavy_atom_ang": 0.0, "binding_energy_eV": {"r²SCAN": 279.8, "RPBE": 279.82, "PBEsol": 279.81}, "shifts": [{"from": "the substrate's own line", "eV": {"r²SCAN": -0.2, "RPBE": -0.18, "PBEsol": -0.18}, "initial-state_part_in_r²SCAN_eV": -0.21, "final-state_part_in_r²SCAN_eV": 0.01}], "in_r²SCAN": {"bader_charge_without_and_with_the_hole_e": [0.11, -0.2], "correction_for_the_hole's_images_already_included_eV": 0.0}}, {"line": "Ru 3d5/2", "atom": "Ru10", "which_is": "surface Ru bonded to 9 Ru, and to 2 C of the species", "atoms_like_it_with_itself": 1, "bond_lengths_ang": {"Ru": "2.68 to 2.82", "species C": [2.04, 2.14]}, "height_over_the_clean_face's_outermost_heavy_atom_ang": 0.2, "binding_energy_eV": {"r²SCAN": 279.74, "RPBE": 279.76, "PBEsol": 279.76}, "shifts": [{"from": "the substrate's own line", "eV": {"r²SCAN": -0.26, "RPBE": -0.24, "PBEsol": -0.24}, "initial-state_part_in_r²SCAN_eV": -0.32, "final-state_part_in_r²SCAN_eV": 0.06}], "in_r²SCAN": {"bader_charge_without_and_with_the_hole_e": [0.17, -0.14], "correction_for_the_hole's_images_already_included_eV": 0.0}}, {"line": "Ru 3d5/2", "atom": "Ru11", "which_is": "surface Ru bonded to 9 Ru, and to O and C of the species", "atoms_like_it_with_itself": 2, "bond_lengths_ang": {"Ru": "2.57 to 2.77", "species O": [2.2], "species C": [2.39]}, "height_over_the_clean_face's_outermost_heavy_atom_ang": 0.0, "binding_energy_eV": {"r²SCAN": 279.82, "RPBE": 279.82, "PBEsol": 279.84}, "shifts": [{"from": "the substrate's own line", "eV": {"r²SCAN": -0.18, "RPBE": -0.17, "PBEsol": -0.15}, "initial-state_part_in_r²SCAN_eV": -0.11, "final-state_part_in_r²SCAN_eV": -0.07}], "in_r²SCAN": {"bader_charge_without_and_with_the_hole_e": [0.18, -0.11], "correction_for_the_hole's_images_already_included_eV": 0.0}}, {"line": "Ru 3d5/2", "atom": "Ru12", "which_is": "surface Ru bonded to 9 Ru, and to C of the species", "atoms_like_it_with_itself": 3, "bond_lengths_ang": {"Ru": "2.57 to 2.82", "species C": [2.17]}, "height_over_the_clean_face's_outermost_heavy_atom_ang": 0.0, "binding_energy_eV": {"r²SCAN": 279.59, "RPBE": 279.6, "PBEsol": 279.62}, "shifts": [{"from": "the substrate's own line", "eV": {"r²SCAN": -0.4, "RPBE": -0.39, "PBEsol": -0.37}, "initial-state_part_in_r²SCAN_eV": -0.34, "final-state_part_in_r²SCAN_eV": -0.06}], "in_r²SCAN": {"bader_charge_without_and_with_the_hole_e": [0.08, -0.21], "range_of_the_like_atoms'_initial-state_shifts_from_this_one_eV": [-0.01, 0.06], "correction_for_the_hole's_images_already_included_eV": 0.0}}], "agreement_of_the_functionals": {"shifts_whose_sign_they_agree_on": 12, "shifts_whose_sign_they_disagree_on": 0, "other_shifts_within_0.1_eV_of_zero_in_one_or_more": 1, "their_mean_span": "0.16 eV, or 10% of the shifts' mean size"}, "clean_face's_top_atoms'_binding_energies_in_r²SCAN_eV": ["Ru bonded to 9 Ru, 0.0 Å deep: 279.65", "Ru bonded to 12 Ru, 2.0 Å deep: 280.16"], "structure": {"about": "In Å, with z along the outward normal. The atoms with lines are numbered, and the rest of the species and the slab's nearest atoms follow.", "cell_ang": [[10.788, 0.0, 0.0], [-5.394, 9.343, 0.0], [0.0, 0.0, 23.0]], "atoms": ["Ru1 0.00 0.00 0.00", "O2 2.25 -2.08 0.01", "C3 -0.07 -4.02 -0.68", "C4 1.27 -1.49 -0.48", "O5 0.04 -4.30 0.47", "C6 0.63 0.64 2.01", "C7 -0.03 -0.61 2.13", "C8 0.66 -1.80 2.69", "Ru9 1.35 -0.11 -2.16", "Ru10 -0.04 -2.39 -1.91", "Ru11 2.72 -2.46 -2.11", "Ru12 1.36 -4.83 -2.10", "C -1.95 0.50 1.10", "C -1.39 -0.66 1.66", "C -2.17 -1.94 1.66", "H -2.92 0.42 0.63", "H -1.69 1.50 1.43", "H -2.61 -2.09 2.66", "H -2.99 -1.89 0.95", "H -1.56 -2.82 1.44", "H 0.37 -1.92 3.74", "H 1.74 -1.66 2.67", "H 0.42 -2.73 2.17", "H 1.70 0.66 2.19", "H 0.12 1.58 2.20", "C 1.15 1.56 -0.47", "O 2.15 2.14 0.00", "Ru -1.41 -4.78 -2.09", "Ru -0.06 2.18 -2.04", "Ru 2.69 2.26 -2.13", "Ru 1.31 -6.33 -4.18", "Ru 2.66 -3.98 -4.18", "Ru 1.31 -1.68 -4.21", "Ru 4.02 -1.66 -4.19", "Ru 2.68 0.69 -4.22", "Ru -0.05 0.68 -4.22", "Ru -1.47 -0.13 -2.16", "Ru 2.66 -7.10 -2.16", "Ru -0.04 -3.98 -4.18", "Ru 5.38 -2.44 -2.15", "Ru 4.03 -4.80 -2.15", "Ru -0.02 -7.15 -2.15", "Ru 4.05 -0.10 -2.17", "Ru -2.76 -2.44 -2.14", "Ru -1.38 -1.66 -4.20", "Ru -4.07 -0.10 -2.16", "Ru 6.71 -4.75 -2.15"]}, "run_times": ["the ground state of a slab in VASP, in PBEsol and then RPBE and then r²SCAN (87 atoms): 1,424 s on 16 vCPUs (AMD EPYC).", "a core hole of a slab in VASP, in PBEsol and then RPBE and then r²SCAN, 12 runs (87 atoms): 1,255 to 2,958 s each on 16 vCPUs (AMD EPYC, Intel Xeon)."]}